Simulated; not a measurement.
{"formula": "Nb3Ge2", "space_group": "P4/mbm", "property": "orbital make-up of the electronic states", "method": {"name": "r²SCAN, with Löwdin's projections of the states", "program": "our DFT code", "known_error": "In our tests on 61 crystals, our DFT code and VASP agreed within 0.05 eV on a centre and 1 point on a share nine times in ten, but another choice of orbitals often changes a share by 10 to 60% of itself, and typically moves a centre by 0.1 eV, or by 0.3 for an early metal's d and 0.7 for a metal's p."}, "notes": ["Our DFT code projects the states on free atoms' orbitals, made orthogonal by Löwdin's method, and our own script averages over energy, so counts and shares are approximate.", "A shell's centre is the mean energy of the middle 80% of its filled states, over all its element's atoms, and its marks are the means around their 10% and 90% points. Its count includes its share of the bonds, so a formally empty shell has one too.", "Energies are from the Fermi level, and states are counted down to −17 eV. A shell may have gaps between its marks, so its centre is a mean and needn't be a level. Weight in a distant band can pull a mark far out, and the centre too.", "Densities of states are of both spins, and are converged to about 5%, except beside narrow peaks and in dips. Those at the Fermi level are averaged over about 0.1 eV, so beside a steep edge they take in its tail.", "The rest of the states lies in shells that aren't named, such as most elements' outer s, or in no orbital, as between the atoms. Most metals' empty p shells aren't projected on, so their neighbours' counts and shares take in part of that weight."], "structure": {"cell": {"a": 6.85, "c": 3.566}, "sites": [["Nb", "2a", 0, 0, 0], ["Nb", "4h", 0.1685, 0.6685, 0.5], ["Ge", "4g", 0.3673, 0.8673, 0]], "relaxed_in": "r²SCAN", "starting_structure": "a calculated one from the Open Quantum Materials Database"}, "values": {"filled_shells": {"Nb 4d": {"electrons_per_atom": 4.3, "centre_eV": -2.67, "lower_mark_eV": -6.2, "upper_mark_eV": -0.7}, "Ge 4s": {"electrons_per_atom": 1.2, "centre_eV": -10.07, "lower_mark_eV": -11.7, "upper_mark_eV": -6.9}, "Ge 4p": {"electrons_per_atom": 2.8, "centre_eV": -4.15, "lower_mark_eV": -6.8, "upper_mark_eV": -2.2}}, "states_at_the_fermi_level_per_eV_per_atom": 0.61, "mean_states_per_eV_per_atom_in_ranges_from_the_fermi_level": {"−1.5 to 0 eV": 0.46, "−0.3 to 0 eV": 0.55, "0 to 0.3 eV": 0.52, "0 to 1.5 eV": 0.69}, "shares_at_the_fermi_level_percent": {"Nb 4d": 89, "Ge 4p": 7, "Ge 4s": 1, "the rest": 3}, "states_at_the_fermi_level_per_eV_per_atom_of_its_element": {"Nb 4d": 0.9, "Ge 4s": 0.009, "Ge 4p": 0.11}}, "ground_state": {"method": "r²SCAN", "program": "our DFT code", "energy_above_hull_meV_per_atom": 42, "magnetic_order": "none"}, "notes_on_the_results": {"notes": ["Within 1.5 eV of the Fermi level the density of states, per eV and atom and averaged over about 0.1 eV, is highest (0.99) at the upper end of that range. Within 1.5 eV of the Fermi level it is lowest (0.26) at −0.40 eV."]}, "run_times": {"this_property": ["Our DFT code, r²SCAN single point with density of states (10 atoms, 250 k-points, 1,800-point k-mesh for the density of states): 26 s on 16 vCPUs (Intel Xeon)."]}}